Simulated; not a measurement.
{"property": "core-level binding energies and their shifts (XPS)", "surface": "dried amorphous SiO₂, with strained, exposed Si and 1.4 free OH per nm²", "species": "Hf(NEtMe)4 (tetrakis(ethylmethylamido)hafnium), after a reaction on the surface. It is split into C6H16HfN2 (bonded to the surface's O and Si) and 2 × C3H8N (bonded to the surface's Si). Within the adsorbate 2 Hf–N bonds opened. Within the slab 3 Si–O bonds opened.", "structure_from": "r²SCAN+rVV10 in our DFT code relaxed it, after a search with a learned potential. That search was for the whole adsorbate and met this product on the way, so other products may lie lower, and the barrier to it wasn't calculated.", "series": ["Core levels of the products of the adsorption of compounds of Hf on dried amorphous SiO₂, with strained, exposed Si and 1.4 free OH per nm², changing the ligands", "Core levels of the products of the adsorption of Hf(NEtMe)4 on amorphous SiO₂, changing how the surface is ended"], "slab": "The slab was cut from a glass that the learned potential PET-MAD-S 1.6 quenched from the melt, and that r²SCAN+rVV10 relaxed to zero stress. Its lower part is held, and the cut bonds there are capped with H or OH. That potential chose which silanols to condense, and annealed the top, and r²SCAN+rVV10 then chose among several forms. Here its cell has 58 O, 29 Si, 40 H, Hf, 12 C and 4 N in all, on 1.45 nm², which makes 0.69 of the added species per nm². This is one patch of 1.5 nm² of one glass, whose sites differ from each other and from other patches'. It has strained small rings, and hollows about 5 Å deep. Its two silanols are a vicinal pair, with no hydrogen bond. One top Si is strongly flattened, and may be unusually reactive. The clean face is metastable, as a rearranged form of a slab of 95 atoms lies about 2.4 eV lower in r²SCAN+rVV10.", "definition": "A binding energy is the energy that takes one electron out of that atom's core shell, with the other electrons relaxed and the nuclei held, as in the main line of an X-ray photoelectron spectrum (XPS). It counts from the clean face's vacuum level, with the substrate's own lines held where they are on the clean face, as spectra are aligned in practice. A measured spectrum counts from the sample's Fermi level, and so lies several eV lower, so it's the distances between the lines here, the substrate's included, that compare with one. A shift is this line less the other, so that a positive one is a higher binding energy. Its initial-state part is the change in the depth of the shell's Kohn–Sham level without a hole, and its final-state part is the rest, which is negative where the hole is better screened. Satellites, multiplets and vibrations are left out.", "method": "Plane-wave PAW DFT in VASP 6.6.1, in r²SCAN, HSE06 and PBEsol, all on that one structure, with a cutoff of 450 eV, real-space projectors, Gaussian smearing of 0.05 eV, the Γ point, and the Coulomb kernel cut off across the vacuum. The PAW files are O, Si_GW, H, Hf_sv_GW, C and N_GW. Each energy is the difference of two self-consistent total energies, with and without the hole (ΔSCF). The hole is spherical and has no spin, and the rest of the core is frozen. The runs have no spin. The electron leaves the slab. Our own classical correction turns the thin slab, with a hole in every cell, into a thick solid with one hole. It treats the hole as a charge in a layered dielectric (after Komsa and Pasquarello, Phys. Rev. Lett. 110, 095505, 2013), whose permittivity is the slab's own answer to a field in r²SCAN. With a hole the bands' fillings are held, with few or no empty bands, so VASP's warnings of too few bands and of their order are expected. The energy is minimised until a step gains under 3 meV, or for at most 16 steps (twice, if those still gain over 30), in PBEsol from the ground state's orbitals, and then in each other functional from the last one's. That aims at the state which grows out of the ground state, though where the hole pulls an empty level down, electrons can drift into it. Charges are Bader's, from critic2, and count the hole's own. They're only a rough guide to a shift, since a hole makes its atom's basin swell, and the border between two atoms of one element moves easily. So a species' gain of Bader electrons overstates what the hole draws from the slab, most of all where its atom is bonded to the surface. A bond here is a distance within about 0.4 Å of the sum of two covalent radii.", "scale": "The calculation gives only differences, so each functional is made to match one measured line of each element, which no shift depends on: Hf 4f7/2 at 14.2 eV from the Fermi level in hafnium (as given by the X-Ray Data Booklet), with HSE06 made to match r²SCAN on HfCl4 gas instead; N 1s at 405.52 eV in NH3 gas (as given by Jana and Herbert, 2023); C 1s at 290.84 eV in CH4 gas (as given by Wang and Chong, 2025); Si 2p3/2 at 107.1 eV in SiH4 gas (our estimate from the 107.3 eV that Ozaki et al., 2016 give for Si 2p, which we take for the doublet's centre); O 1s at 539.9 eV in H2O gas (as given by Ozaki et al., 2016). ", "known_errors": "Our lab check was on OH, water and small molecules on oxides, half of them on TiO₂. r²SCAN missed 14 measured shifts between two lines of one element in one sample by 0.30 eV on average, or 11% of their mean size (HSE06 by 0.31 eV and PBEsol by 0.29 eV), and by 1.1 at most, and had the right sign in 14 of the 14 of 0.2 eV or more. It missed 4 distances between lines of unlike elements by 0.34 eV on average, or 0.16% (HSE06 by 0.26 eV and PBEsol by 0.53 eV), and by 0.5 at most. That met our own marks. It had no case like this one, with such a species on this sort of substrate, so these values' errors may be larger. A transition metal's own line in a compound is less sure: r²SCAN missed 6 measured shifts of Ti, Cr, Fe and Co between gases by 0.45 eV on average, or 18% (HSE06 by 0.30 eV). The scale of Hf is set in a metallic crystal, and carries over to other materials less well. On such scales r²SCAN's binding energies of gases were off from measurements by -0.1 to +0.1 eV for Sn, -1.2 to -0.3 eV for Ti, -1.1 to -0.3 eV for Cr, +0.3 to +0.4 eV for Fe and +0.2 to +0.9 eV for Co (at most 0.3%), and no other element was tested. A distance between such a line and another element's has that error too, and shifts between like compounds should be surer. On the molecules by which we chose the PAW files, r²SCAN's shifts differed on average from those of all-electron PySCF, whose whole core relaxes, by 0.04 eV for Hf (2%; 3 molecules; 0.25 eV in the final-state part alone), 0.04 eV for N (1%; 8 molecules; 0.02 eV in the final-state part alone), 0.05 eV for C (1%; 10 molecules; 0.03 eV in the final-state part alone), 0.18 eV for Si (7%; 6 molecules; 0.11 eV in the final-state part alone) and 0.03 eV for O (2%; 8 molecules; 0.05 eV in the final-state part alone). In tests on a few insulators and semiconductors, a line moved by 0.03 eV on average and 0.16 at most with the holes twice as far apart, at the same coverage (21 holes, in PBEsol); by 0.03 eV on average and 0.10 at most with a thicker slab (9 holes, in PBEsol); by 0.01 eV on average and 0.08 at most with a finer k-mesh (15 holes, in PBEsol); by 0.03 eV on average and 0.13 at most with a cutoff of 600 eV and exact projectors (9 holes, in r²SCAN). Between our thin slabs of one compound, the distance of the substrate's own lines from each other varies by up to about 0.4 eV (0.7 in SrTiO₃). No shift of a surface species from a free molecule was checked against measurements, and such a one also has the error of the face's vacuum level. The lines are for this coverage, and include the field of the species in the other cells. In three PBEsol tests outside metals, a quarter of the coverage moved a line by 0.14 to 0.37 eV, or 14 to 27% of the species' change to the vacuum level. A line also depends on its structure: bonds 0.02 Å shorter moved one molecule's Hf 4f by 0.22 eV.", "not_calculated": "The lines of 2 further sorts of atom in or beside the species.", "substrate": {"about": "Its own lines are of a hole on one atom near the clean slab's middle, which is only 5 Å under its outermost atoms, moved by their initial-state shifts to the mean of that element's atoms there.", "binding_energy_eV": {"Si 2p3/2": {"r²SCAN": 108.81, "HSE06": 108.85, "PBEsol": 108.57}, "O 1s": {"r²SCAN": 538.17, "HSE06": 538.16, "PBEsol": 538.18}}, "standard_deviation_of_those_atoms'_levels_in_r²SCAN_eV": {"Si": 0.18, "O": 0.16}, "electronic_permittivity_in_the_slab's_middle_in_r²SCAN": 2.3, "change_of_the_vacuum_level_from_the_clean_face's_in_r²SCAN_eV": -0.78}, "lines": [{"line": "Hf 4f7/2", "atom": "Hf1", "which_is": "Hf in C6H16HfN2, bonded to 2 N, and to 3 O of the surface", "atoms_like_it_with_itself": 1, "bond_lengths_ang": {"N": [2.03, 2.36], "surface O": [1.94, 1.94, 2.05]}, "height_over_the_clean_face's_outermost_heavy_atom_ang": 0.4, "binding_energy_eV": {"r²SCAN": 21.35, "HSE06": 21.36, "PBEsol": 21.04}, "shifts": [{"from": "free Hf(NEtMe)4's Hf bonded to 4 N", "eV": {"r²SCAN": 1.22, "HSE06": 1.24, "PBEsol": 1.18}, "initial-state_part_in_r²SCAN_eV": 1.52, "final-state_part_in_r²SCAN_eV": -0.3}], "in_r²SCAN": {"bader_charge_without_and_with_the_hole_e": [2.51, 2.6], "species'_gain_of_bader_electrons_with_the_hole": 0.44, "correction_for_the_hole's_images_already_included_eV": 2.39}}, {"line": "N 1s", "atom": "N2", "which_is": "N in C3H8N, bonded to 2 C, and to Si of the surface", "atoms_like_it_with_itself": 1, "bond_lengths_ang": {"C": [1.45, 1.46], "surface Si": [1.7]}, "height_over_the_clean_face's_outermost_heavy_atom_ang": -0.5, "binding_energy_eV": {"r²SCAN": 403.77, "HSE06": 403.8, "PBEsol": 403.9}, "shifts": [{"from": "free Hf(NEtMe)4's N bonded to 2 C and Hf", "eV": {"r²SCAN": 1.02, "HSE06": 0.99, "PBEsol": 0.96}, "initial-state_part_in_r²SCAN_eV": 1.18, "final-state_part_in_r²SCAN_eV": -0.16}], "in_r²SCAN": {"bader_charge_without_and_with_the_hole_e": [-1.58, -1.33], "species'_gain_of_bader_electrons_with_the_hole": 0.13, "correction_for_the_hole's_images_already_included_eV": 2.3}}, {"line": "N 1s", "atom": "N3", "which_is": "N in C3H8N, bonded to 2 C, and to Si of the surface", "atoms_like_it_with_itself": 1, "bond_lengths_ang": {"C": [1.47, 1.47], "surface Si": [1.75]}, "hydrogen_bonds": ["accepted from O, 1.76 Å from the H"], "height_over_the_clean_face's_outermost_heavy_atom_ang": -0.2, "binding_energy_eV": {"r²SCAN": 404.1, "HSE06": 404.17, "PBEsol": 404.27}, "shifts": [{"from": "free Hf(NEtMe)4's N bonded to 2 C and Hf", "eV": {"r²SCAN": 1.35, "HSE06": 1.36, "PBEsol": 1.33}, "initial-state_part_in_r²SCAN_eV": 1.57, "final-state_part_in_r²SCAN_eV": -0.22}], "in_r²SCAN": {"bader_charge_without_and_with_the_hole_e": [-1.51, -1.32], "species'_gain_of_bader_electrons_with_the_hole": 0.17, "correction_for_the_hole's_images_already_included_eV": 2.33}}, {"line": "C 1s", "atom": "C4", "which_is": "C in C3H8N, bonded to 3 H and N", "atoms_like_it_with_itself": 2, "bond_lengths_ang": {"H": [1.09, 1.1, 1.1], "N": [1.45]}, "height_over_the_clean_face's_outermost_heavy_atom_ang": -0.7, "binding_energy_eV": {"r²SCAN": 290.9, "HSE06": 290.93, "PBEsol": 290.85}, "shifts": [{"from": "free Hf(NEtMe)4's C bonded to 3 H and N (the mean of 4 such atoms, at 290.79 eV in r²SCAN, which lie from 290.73 to 290.92)", "eV": {"r²SCAN": 0.11, "HSE06": 0.12, "PBEsol": 0.09}, "initial-state_part_in_r²SCAN_eV": 0.63, "final-state_part_in_r²SCAN_eV": -0.52}], "in_r²SCAN": {"bader_charge_without_and_with_the_hole_e": [0.33, -0.73], "species'_gain_of_bader_electrons_with_the_hole": 0.08, "correction_for_the_hole's_images_already_included_eV": 2.29}}, {"line": "N 1s", "atom": "N5", "which_is": "N in C6H16HfN2, bonded to 2 C and Hf, and to Si of the surface", "atoms_like_it_with_itself": 1, "bond_lengths_ang": {"C": [1.47, 1.5], "Hf": [2.36], "surface Si": [1.77]}, "height_over_the_clean_face's_outermost_heavy_atom_ang": -0.3, "binding_energy_eV": {"r²SCAN": 404.51, "HSE06": 404.64, "PBEsol": 404.64}, "shifts": [{"from": "free Hf(NEtMe)4's N bonded to 2 C and Hf", "eV": {"r²SCAN": 1.76, "HSE06": 1.83, "PBEsol": 1.7}, "initial-state_part_in_r²SCAN_eV": 2.17, "final-state_part_in_r²SCAN_eV": -0.41}], "in_r²SCAN": {"bader_charge_without_and_with_the_hole_e": [-1.54, -1.34], "species'_gain_of_bader_electrons_with_the_hole": 0.2, "correction_for_the_hole's_images_already_included_eV": 2.33}}, {"line": "N 1s", "atom": "N6", "which_is": "N in C6H16HfN2, bonded to 2 C and Hf", "atoms_like_it_with_itself": 1, "bond_lengths_ang": {"C": [1.44, 1.46], "Hf": [2.03]}, "height_over_the_clean_face's_outermost_heavy_atom_ang": 2.5, "binding_energy_eV": {"r²SCAN": 403.23, "HSE06": 403.28, "PBEsol": 403.4}, "shifts": [{"from": "free Hf(NEtMe)4's N bonded to 2 C and Hf", "eV": {"r²SCAN": 0.47, "HSE06": 0.46, "PBEsol": 0.46}, "initial-state_part_in_r²SCAN_eV": 0.96, "final-state_part_in_r²SCAN_eV": -0.49}], "in_r²SCAN": {"bader_charge_without_and_with_the_hole_e": [-1.33, -1.21], "species'_gain_of_bader_electrons_with_the_hole": 0.21, "correction_for_the_hole's_images_already_included_eV": 2.52}}, {"line": "C 1s", "atom": "C7", "which_is": "C in C3H8N, bonded to 2 H, N and C", "atoms_like_it_with_itself": 2, "bond_lengths_ang": {"H": [1.1, 1.1], "N": [1.46], "C": [1.52]}, "height_over_the_clean_face's_outermost_heavy_atom_ang": 0.5, "binding_energy_eV": {"r²SCAN": 291.11, "HSE06": 291.15, "PBEsol": 291.1}, "shifts": [{"from": "free Hf(NEtMe)4's C bonded to 2 H, N and C", "eV": {"r²SCAN": 0.29, "HSE06": 0.29, "PBEsol": 0.27}, "initial-state_part_in_r²SCAN_eV": 0.84, "final-state_part_in_r²SCAN_eV": -0.55}], "in_r²SCAN": {"bader_charge_without_and_with_the_hole_e": [0.43, -0.73], "species'_gain_of_bader_electrons_with_the_hole": 0.09, "range_of_the_like_atoms'_initial-state_shifts_from_this_one_eV": [0.0, 0.21], "correction_for_the_hole's_images_already_included_eV": 2.35}}, {"line": "C 1s", "atom": "C8", "which_is": "C in C6H16HfN2, bonded to 3 H and C", "atoms_like_it_with_itself": 2, "bond_lengths_ang": {"H": [1.08, 1.09, 1.09], "C": [1.52]}, "height_over_the_clean_face's_outermost_heavy_atom_ang": 1.0, "binding_energy_eV": {"r²SCAN": 290.03, "HSE06": 290.07, "PBEsol": 290.01}, "shifts": [{"from": "free Hf(NEtMe)4's C bonded to 3 H and C", "eV": {"r²SCAN": -0.08, "HSE06": -0.05, "PBEsol": -0.1}, "initial-state_part_in_r²SCAN_eV": 0.61, "final-state_part_in_r²SCAN_eV": -0.69}], "in_r²SCAN": {"bader_charge_without_and_with_the_hole_e": [0.1, -1.11], "species'_gain_of_bader_electrons_with_the_hole": 0.11, "range_of_the_like_atoms'_initial-state_shifts_from_this_one_eV": [0.0, 0.29], "correction_for_the_hole's_images_already_included_eV": 2.39}}, {"line": "C 1s", "atom": "C9", "which_is": "C in C6H16HfN2, bonded to 3 H and N", "atoms_like_it_with_itself": 1, "bond_lengths_ang": {"H": [1.08, 1.09, 1.09], "N": [1.47]}, "height_over_the_clean_face's_outermost_heavy_atom_ang": -0.7, "binding_energy_eV": {"r²SCAN": 290.62, "HSE06": 290.67, "PBEsol": 290.54}, "shifts": [{"from": "free Hf(NEtMe)4's C bonded to 3 H and N (the mean of 4 such atoms, at 290.79 eV in r²SCAN, which lie from 290.73 to 290.92)", "eV": {"r²SCAN": -0.17, "HSE06": -0.14, "PBEsol": -0.22}, "initial-state_part_in_r²SCAN_eV": 0.51, "final-state_part_in_r²SCAN_eV": -0.68}], "in_r²SCAN": {"bader_charge_without_and_with_the_hole_e": [0.34, -0.77], "species'_gain_of_bader_electrons_with_the_hole": 0.1, "correction_for_the_hole's_images_already_included_eV": 2.3}}, {"line": "C 1s", "atom": "C10", "which_is": "C in C6H16HfN2, bonded to 3 H and N", "atoms_like_it_with_itself": 1, "bond_lengths_ang": {"H": [1.09, 1.1, 1.1], "N": [1.44]}, "height_over_the_clean_face's_outermost_heavy_atom_ang": 3.3, "binding_energy_eV": {"r²SCAN": 291.27, "HSE06": 291.32, "PBEsol": 291.24}, "shifts": [{"from": "free Hf(NEtMe)4's C bonded to 3 H and N (the mean of 4 such atoms, at 290.79 eV in r²SCAN, which lie from 290.73 to 290.92)", "eV": {"r²SCAN": 0.48, "HSE06": 0.5, "PBEsol": 0.48}, "initial-state_part_in_r²SCAN_eV": 0.94, "final-state_part_in_r²SCAN_eV": -0.46}], "in_r²SCAN": {"bader_charge_without_and_with_the_hole_e": [0.41, -0.73], "species'_gain_of_bader_electrons_with_the_hole": 0.17, "correction_for_the_hole's_images_already_included_eV": 2.6}}, {"line": "Si 2p3/2", "atom": "Si11", "which_is": "surface Si bonded to 3 O, and to N of the species", "atoms_like_it_with_itself": 3, "bond_lengths_ang": {"O": [1.61, 1.64, 1.65], "species N": [1.7]}, "height_over_the_clean_face's_outermost_heavy_atom_ang": -1.3, "binding_energy_eV": {"r²SCAN": 107.69, "HSE06": 107.73, "PBEsol": 107.5}, "shifts": [{"from": "the substrate's own line", "eV": {"r²SCAN": -1.13, "HSE06": -1.12, "PBEsol": -1.07}, "initial-state_part_in_r²SCAN_eV": -0.85, "final-state_part_in_r²SCAN_eV": -0.28}], "in_r²SCAN": {"bader_charge_without_and_with_the_hole_e": [3.19, 3.37], "range_of_the_like_atoms'_initial-state_shifts_from_this_one_eV": [-0.13, 0.19], "correction_for_the_hole's_images_already_included_eV": 2.28}}, {"line": "O 1s", "atom": "O12", "which_is": "surface O bonded to Si, and to Hf of the species", "atoms_like_it_with_itself": 3, "bond_lengths_ang": {"Si": [1.59], "species Hf": [2.05]}, "height_over_the_clean_face's_outermost_heavy_atom_ang": -0.9, "binding_energy_eV": {"r²SCAN": 536.3, "HSE06": 536.29, "PBEsol": 536.37}, "shifts": [{"from": "the substrate's own line", "eV": {"r²SCAN": -1.87, "HSE06": -1.87, "PBEsol": -1.81}, "initial-state_part_in_r²SCAN_eV": -1.1, "final-state_part_in_r²SCAN_eV": -0.77}], "in_r²SCAN": {"bader_charge_without_and_with_the_hole_e": [-1.47, -0.84], "range_of_the_like_atoms'_initial-state_shifts_from_this_one_eV": [-0.18, 0.07], "correction_for_the_hole's_images_already_included_eV": 2.3}}], "agreement_of_the_functionals": {"shifts_whose_sign_they_agree_on": 10, "shifts_whose_sign_they_disagree_on": 0, "other_shifts_within_0.1_eV_of_zero_in_one_or_more": 2, "their_mean_span": "0.05 eV, or 6% of the shifts' mean size"}, "clean_face's_top_atoms'_binding_energies_in_r²SCAN_eV": ["O bonded to H and Si, 0.3 Å deep: 538.64", "Si bonded to 4 O, 1.1 Å deep: 109.34", "O bonded to 2 Si, 1.6 Å deep: 537.91"], "structure": {"about": "In Å, with z along the outward normal. The atoms with lines are numbered, and the rest of the species and the slab's nearest atoms follow.", "cell_ang": [[12.048, 0.0, 0.0], [-0.184, 12.041, 0.0], [0.0, 0.0, 25.0]], "atoms": ["Hf1 0.00 0.00 0.00", "N2 4.37 0.32 -0.99", "N3 -1.93 3.59 -0.63", "C4 4.87 1.68 -1.14", "N5 -0.77 -2.11 -0.71", "N6 -0.15 0.00 2.03", "C7 5.11 -0.39 0.06", "C8 -2.25 -3.83 0.54", "C9 0.24 -3.08 -1.16", "C10 -1.32 -0.02 2.88", "Si11 2.93 -0.23 -1.70", "O12 -1.57 0.23 -1.30", "C -1.47 -2.53 0.56", "H -2.96 -3.88 -0.28", "H -1.58 -4.68 0.46", "H -2.81 -3.91 1.47", "H -0.69 -2.59 1.33", "H -2.14 -1.72 0.84", "H 0.86 -2.63 -1.92", "H 0.88 -3.36 -0.32", "H -0.25 -3.97 -1.54", "C 1.51 -1.09 3.55", "C 1.11 0.15 2.75", "H 1.61 -1.95 2.89", "H 0.77 -1.33 4.32", "H 2.47 -0.93 4.05", "H 1.05 1.02 3.42", "H 1.90 0.38 2.03", "H -1.40 -0.94 3.47", "H -2.23 0.07 2.29", "H -1.31 0.83 3.58", "C 4.42 -1.61 0.63", "H 4.13 -2.33 -0.14", "H 3.52 -1.34 1.18", "H 5.10 -2.13 1.31", "H 5.29 0.32 0.88", "H 6.10 -0.66 -0.32", "H 4.30 2.22 -1.90", "H 5.92 1.69 -1.43", "H 4.78 2.24 -0.20", "C -1.07 3.82 1.71", "C -2.16 3.30 0.79", "C -3.18 3.53 -1.41", "H -1.32 3.59 2.75", "H -0.95 4.90 1.61", "H -0.11 3.35 1.50", "H -3.11 3.77 1.07", "H -2.30 2.22 0.94", "H -3.92 4.18 -0.94", "H -3.58 2.51 -1.46", "H -3.01 3.88 -2.42", "Si -1.85 -1.25 -1.82", "O 1.77 -0.49 -0.62", "O 2.48 0.89 -2.81", "O 3.06 -1.73 -2.40", "Si -0.48 2.94 -1.36", "H -1.42 5.28 -0.72", "O 0.24 1.88 -0.41", "O -0.85 6.08 -0.93", "O 0.68 -1.98 -4.27", "O -3.32 -1.71 -1.39", "O -0.95 2.62 -2.89", "O 4.15 7.39 -1.11", "O -1.34 -4.52 -3.80", "Si 0.40 5.57 -1.81", "O 1.71 6.50 -1.60", "O 3.78 2.49 -4.53", "O 6.16 1.39 -4.11", "O -5.44 -3.14 -1.41", "O -1.70 -1.51 -3.44", "H 2.85 4.20 -0.47", "O 0.73 4.05 -1.41", "O -5.10 -0.96 -3.05", "O 5.77 4.00 -3.67", "Si 3.93 -2.15 -3.69"]}, "run_times": ["the ground state of a slab in VASP, in PBEsol and then r²SCAN and then HSE06, with its answer to a field (144 atoms): 1,583 s on 16 vCPUs (AMD EPYC).", "a core hole of a slab in VASP, in PBEsol and then r²SCAN and then HSE06, 12 runs (144 atoms): 638 to 1,343 s each on 16 vCPUs (AMD EPYC, Intel Xeon)."]}